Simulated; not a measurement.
{"formula": "Pb2CoWO6", "space_group": "C2/m", "property": "magnetic ground state among collinear orders", "method": {"name": "r²SCAN+U (U = 2.3 eV on Co and 3 eV on W)", "program": "dft", "known_error": "On oxides and halides with a U in our tests, it told rightly whether a magnet has a net moment or is an antiferromagnet in 158 of 184, missed measured ordered moments by 0.3 μB on average, and gave an order to 10 of 11 that really have none. Its competing phases and elements may have used one too. Put on one zero, their energies agreed within 0.13 meV per atom in nine of ten, but about one magnetic run in fifty ended in another state."}, "notes": ["The moments are spins alone, and a site's is that within a sphere whose radius is about 0.4 of its atom's shortest bond.", "The values with spin–orbit coupling rest on a further run, with no atom moved and the spins started along c. All the others leave it out.", "In our tests on oxides, the gap in r²SCAN with a U missed measured ones by 0.5 eV on average, and was about as often too wide as too narrow."], "caution": "Some of these results are doubtful; see the notes after them.", "structure": {"cell": {"a": 9.746, "b": 5.647, "c": 5.71, "beta": 125.49}, "sites": [["Pb", "4i", 0.25, 0, 0.7391], ["Co", "2a", 0, 0, 0], ["W", "2d", 0, 0.5, 0.5], ["O", "4i", 0.2623, 0, 0.2042], ["O", "8j", 0.034, 0.2596, 0.2976]], "relaxed_in": "r²SCAN+U (U = 2.3 eV on Co and 3 eV on W)", "starting_structure": "a calculated one from the Materials Project"}, "values": {"magnetic_order": "antiferromagnetic", "kind_of_order_is_decided_in_this_method": true, "net_moment_μB_per_formula_unit": 0.0, "site_moments_μB": {"Co": [2.64, -2.64]}, "with_spin_orbit": {"sizes_of_spin_moments_μB": {"Co": 2.64}}, "without_it_on_the_same_k_points": {"sizes_of_spin_moments_μB": {"Co": 2.64}}, "list_of_orders": [{"order": "the ground state's order (spins opposed in none of the Co–Co pairs at 5.63 Å, 2/3 at 5.65 Å and all at 5.71 Å)", "energy_meV_per_magnetic_atom": -7.0}, {"order": "spins opposed in all of the Co–Co pairs at 5.63 Å, none at 5.65 Å and all at 5.71 Å", "energy_meV_per_magnetic_atom": -7.0}, {"order": "spins opposed in half of the Co–Co pairs at 5.63 Å, 2/3 at 5.65 Å and none at 5.71 Å", "energy_meV_per_magnetic_atom": -7.0}, {"order": "spins opposed in all of the Co–Co pairs at 5.63 Å, 2/3 at 5.65 Å and none at 5.71 Å", "energy_meV_per_magnetic_atom": -0.4}, {"order": "parallel spins", "energy_meV_per_magnetic_atom": 0}]}, "ground_state": {"method": "r²SCAN+U", "program": "dft", "energy_above_hull_meV_per_atom": 19}, "notes_on_the_results": {"notes": ["By their coarse meshes of k-points, the list's energies can be several meV off.", "Spins are parallel out to 5.63 Å, and opposed in 2/3 of the Co–Co pairs at 5.65 Å and in all at 5.71 Å. The spins form alternating (001) layers, 4.6 Å apart.", "This is the lowest state found from seven collinear starts. The list's distances and energies, per Co, are from rougher runs with fewer k-points, on the structure relaxed from parallel spins. With the full k-points, and relaxed only where that promised a gain, this state lies 7.0 meV per Co below parallel spins. Relaxing this order promised next to no gain, so its structure is the one to which the parallel start relaxed. The list leaves out further states, from −0.2 up.", "The electrons with a U may settle in several states, and this is the lowest that a search found in this cell."]}}